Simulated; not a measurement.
{"material": "amorphous Fe₇₆B₁₄Zr₁₀", "nominal_atomic_percent": {"B": 14.0, "Fe": 76.0, "Zr": 10.0}, "how_its_cells_were_made": "The learned potential PET-OMat-S 1.0 cooled 4 melts of about 100 atoms (starting temperature 2600 to 3300 K) at 73 to 91 K/ps, with its pressure corrected to DFT's, to 45% of their starting temperature, and then to 300 K in a few ps. VASP, in r²SCAN at one k-point, with collinear spin from a ferromagnetic start, then relaxed each glass's atoms and volume at 0 K. So fast a quench leaves more disorder than a real glass has, and the composition may really crystallise or unmix.", "cell": "Number 4 of 4. One cell's values scatter about the glass's.", "atoms_in_the_cell": {"B": 14, "Fe": 76, "Zr": 10}, "structure": {"method": "A learned potential's quench, relaxed in r²SCAN by VASP.", "cubic_cell_side_angstrom": 10.639, "positions_angstrom": {"B": [[2.04, 2.01, 10.13], [1.62, 9.84, 3.99], [2.18, 5.67, 1.13], [0.22, 4.1, 9.2], [9.46, 7.45, 8.81], [8.01, 2.83, 10.04], [6.97, 5.6, 8.3], [5.41, 1.95, 5.87], [8.61, 6.05, 8.5], [4.25, 3.07, 2.33], [8.79, 6.08, 0.86], [7.53, 7.65, 5.77], [4.57, 6.76, 2.94], [1.05, 8.25, 6.86]], "Fe": [[9.54, 8.01, 6.74], [4.09, 0.27, 6.35], [3.54, 2.29, 4.38], [8.76, 1.56, 0.88], [2.4, 6.16, 3.08], [9.77, 10.62, 2.65], [2.95, 8.37, 3.17], [6.52, 9.58, 9.13], [8.22, 0.86, 9.12], [8.01, 7.74, 2.09], [5.81, 0.29, 4.61], [1.77, 0.74, 5.72], [3.67, 9.78, 1.17], [8.91, 9.3, 8.94], [8.01, 9.04, 4.02], [7.3, 7.71, 7.83], [5.15, 0.98, 1.99], [9.39, 3.86, 5.65], [7.7, 7.37, 10.18], [2.86, 7.16, 7.46], [10.58, 10.64, 7.73], [0.22, 5.62, 1.67], [5.68, 8.75, 5.51], [5.64, 6.32, 6.67], [2.9, 1.56, 1.46], [1.57, 7.83, 0.73], [6.11, 0.69, 7.49], [4.09, 7.01, 4.96], [9.51, 3.9, 0.44], [3.76, 2.58, 7.01], [7.49, 0.73, 2.91], [1.76, 10.54, 10.11], [3.82, 7.34, 1.11], [7.9, 9.88, 0.76], [4.08, 5.06, 1.37], [0.31, 5.21, 4.14], [7.29, 4.48, 4.38], [0.72, 8.21, 8.94], [2.32, 9.69, 7.76], [4.76, 4.77, 3.54], [8.69, 5.45, 2.75], [7.98, 5.59, 6.5], [2.21, 5.97, 9.71], [0.55, 1.7, 1.14], [4.72, 8.79, 7.67], [0.12, 9.54, 5.4], [0.4, 2.82, 7.2], [2.15, 3.74, 2.68], [6.53, 6.74, 4.05], [8.84, 1.99, 7.22], [6.2, 6.3, 1.55], [6.47, 1.18, 10.63], [3.25, 8.49, 9.67], [2.15, 3.66, 8.63], [3.56, 10.63, 3.64], [10.18, 10.38, 10.58], [9.81, 8.05, 0.41], [8.96, 4.04, 8.44], [2.04, 1.36, 8.11], [5.37, 4.05, 5.7], [1.4, 7.16, 5.14], [9.91, 1.19, 5.15], [1.34, 3.85, 0.31], [10.23, 5.93, 9.95], [5.79, 8.73, 0.58], [5.77, 2.52, 3.76], [3.92, 4.95, 7.78], [1.06, 2.95, 4.96], [1.26, 1.22, 3.39], [1.43, 10.0, 1.89], [7.51, 4.95, 10.22], [9.11, 6.67, 4.76], [2.8, 9.0, 5.57], [5.52, 8.8, 2.99], [7.48, 2.17, 5.3], [10.47, 2.04, 9.47]], "Zr": [[9.65, 2.94, 3.05], [6.45, 3.21, 7.99], [0.03, 7.96, 3.06], [4.19, 3.34, 10.3], [4.22, 0.47, 9.37], [8.02, 10.14, 6.39], [6.74, 3.51, 1.62], [5.11, 6.5, 9.5], [2.75, 4.79, 5.48], [0.27, 5.77, 7.24]]}}, "density": {"method": "The volume that VASP's r²SCAN gave after the learned potential's quench.", "known_error": "Against 31 measured amorphous metals it was 3% high on average, and its root-mean-square error in a change was 9%.", "g_per_cm3": 7.32}}